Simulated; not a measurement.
{"formula": "SrGa2P2", "space_group": "P2/m", "property": "band gap under pressure", "method": {"name": "r²SCAN, from cells of slightly less and more volume with the shape and atoms relaxed, at 0 K", "program": "dft", "known_error": "In our tests of r²SCAN on nine mostly stiff crystals without moments, the gap's dE/d ln V was on average 1.0 eV from the measured one and its dE/dP 7 meV per GPa, though a soft crystal's error per GPa can be many times that."}, "caution": "Some of these results are doubtful; see the notes after them.", "values": {"gap_slope_with_pressure_meV_per_GPa": -26.0, "gap_slope_with_log_volume_eV": 1.67, "least_direct_gap_slope_with_log_volume_eV": null, "hydrostatic_bulk_modulus_GPa": 64.2}, "structure": {"cell": {"a": 9.408, "b": 3.916, "c": 12.215, "beta": 96.23}, "sites": [["Sr", "1a", 0, 0, 0], ["Sr", "1g", 0.5, 0, 0.5], ["Sr", "2n", 0.1963, 0.5, 0.2786], ["Ga", "2m", 0.111, 0, 0.5659], ["Ga", "2m", 0.3975, 0, 0.0548], ["Ga", "2n", 0.1986, 0.5, 0.8269], ["Ga", "2n", 0.3998, 0.5, 0.7217], ["P", "2m", 0.0586, 0, 0.759], ["P", "2m", 0.4468, 0, 0.2538], ["P", "2n", 0.244, 0.5, 0.0246], ["P", "2n", 0.2609, 0.5, 0.5396]], "relaxed_in": "r²SCAN", "starting_structure": "a calculated one from the Open Quantum Materials Database"}, "ground_state": {"method": "r²SCAN", "program": "dft", "energy_above_hull_meV_per_atom": 0, "band_gap_eV": 0.74, "magnetic_order": "none"}, "notes_on_the_results": {"notes": ["With 2% less and more volume (steps of 0.02 in ln V), and the shape and atoms relaxed, the pressure changes by +1.34 and −1.23 GPa, which is a bulk modulus of 64.2 GPa. Each 1% of volume changes a by 0.34%, b by 0.31% and c by 0.36%, and the angles too.", "The r²SCAN gap changes by −34 meV when squeezed and by +33 meV when stretched, so dE/d ln V is 1.67 eV and dE/dP is −26.0 meV per GPa.", "The least direct gap changes by 0 meV when squeezed and by −23 meV when stretched. Those make no single slope. The squeezed side alone gives a dE/d ln V of 0.02 eV and the stretched side −1.16, and neither counts as a result.", "The remaining notes are on the crystal's structure and ground state.", "At its size, the gap in r²SCAN is typically 20 to 40% too narrow, by our tests, and can be under half the real one."]}, "run_times": {"this_property": ["r²SCAN relaxation in a fixed cell, 7 runs (20 atoms, 84 k-points): from 16 s (3 steps) to 26 s (4 steps) on 16 vCPUs (AMD EPYC), summing to 2.6 min.", "r²SCAN single point with band energies, 3 runs (20 atoms, 60 k-points, bands at 33 k-points): 15 to 16 s each on 16 vCPUs (AMD EPYC), summing to 46 s.", "Together these used 54 vCPU-minutes."]}}